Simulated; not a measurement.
{"film": "amorphous InGaZnO₄ of low density (5.24 g/cm³)", "defect": "one added H", "method": "Plane-wave PAW DFT in VASP 6.6.1, with the potentials In_d, Ga_d_GW, Zn, O and H, at 450 eV, in a periodic amorphous cell of about 72 metal atoms, made self-consistent at the one k-point (¼, ¼, ¼). Each run begins with a rough one in PBEsol, which in a charged cell gives a BRMIX warning, as it starts from neutral atoms. Every run is a single point at a structure that r²SCAN relaxed in our DFT code, in a cell that a learned potential had quenched. A defect's structure is a minimum from a search about one site. It needn't be the lowest there, nor its charge the stable one. The cell has one defect for about 100 O, and a uniform background cancels any charge. Its O are matched to the perfect film's by the least movement, which also names any vacant site, and a distance from the defect is from the nearest of that site and its H. r²SCAN and LAK are meta-GGAs, and HSE06 is a screened hybrid. A shift is a core electron's binding energy, as XPS sees it, less its element's mean in the perfect cell. An initial-state shift has no hole, and is that of the depth of r²SCAN's 1s level, for the metals too. A shift with the hole comes from the cost in total energy of taking an electron from one atom's O 1s, In 3d, Ga 2p or Zn 2p shell and out of the cell, while the valence electrons relax, without spin, and the atoms and the other core electrons are held. That cost less the 1s level's depth is set against its mean over eight O, or two atoms of that metal, drawn at random from the perfect cell, and the difference is added to the initial-state shift. A defect's cell is aligned with the perfect one on the levels of the half of the atoms that lie furthest from the defect. The atoms described are any hydroxyl's O, the nearest metal to any H on metal and, where electrons are trapped, the nearby metal or pair of metals whose spheres gain most s electrons in r²SCAN. Beside an H, those must also match the metals that hold the electrons in our DFT code. If that leaves no O or no metal, the most changed one is added, which is that within 4 Å whose 1s level the defect moves most, up or down. In, Ga and Zn count as bonded to O within 2.65, 2.35 and 2.5 Å, and to H within 2.45, 2.2 and 2.25, and H to O within 1.3.", "film's_making": "The film is modelled by 8 cubic, periodic and stoichiometric cells of 168 atoms, with no surface and no hydrogen of their own. A learned potential cooled each from a melt, at 10 K/ps from 1,900 to 700 K, in a swollen box that it then released, which left it less dense, with wider voids. r²SCAN relaxed the cells to zero pressure, though a cube keeps a shear stress of about 1 GPa, and aged them: it put a vacancy (neutral, and +2) or a proton at each O, or a hydride beside each metal atom, relaxed, undid that and relaxed again, and kept any form that was over 0.04 eV lower with no O–O or metal–metal bond. A wider search can still find lower ones. A sputtered or ALD film isn't made so, and its structure may differ.", "known_errors": "An initial-state shift can have the wrong sign beside a defect: in our first 450 or so defects, r²SCAN's hole added 0.4 to 1.0 eV at a hydroxyl, and took 0.3 to 1.0 eV from a metal with trapped electrons, 0.2 ± 0.1 from a hydride's metal and 0.1 ± 0.2 from an O beside a vacancy. Beside a charged defect that was alone, with no free carriers, the shifts would be roughly 0.2 eV higher for each positive charge and lower for each negative one, which can be 100% of them, and that isn't added. The few drawn atoms leave the zero of the shifts with a hole unsure by about 0.04 eV, or 8% of a shift of 0.5 eV. In five defects' cells, a cutoff of 600 eV or four k-points moved r²SCAN's shifts by at most 0.01 eV, or 2% of their mean size. Between gases, such shifts were within about 5% of those of PySCF with all electrons, though each metal had only two or three gases. No larger cell was tried, and no second code has repeated a film.", "lab_check": "Against hydroxyls' measured O 1s shifts in eight crystalline hydroxides and oxyhydroxides, r²SCAN's were 14% (0.16 eV) off on average, mostly too small, which passes our bar of 25%. LAK's and HSE06's were 12% off. In amorphous InGaZnO₄, ZnGa₂O₄ and ZnAl₂O₄, seven separations of O 1s from a metal's line, less the same in that metal's own oxide, were 92% (0.23 eV) off in r²SCAN, which misses that bar, though the sources themselves scatter by 0.1 to 0.3 eV. The shifts of metal–metal bonds in GaSe and InSe had the right sign and were 33% too small, but are too few for a test. No shift at a vacancy or a hydride was checked.", "series": "XPS shifts: added H atoms in amorphous InGaZnO₄ of low density (5.24 g/cm³)", "cell": {"name": "cell 8, site 117", "atoms_with_no_defect": "In24 Ga24 Zn24 O96", "side_Å": 13.34, "film's_density_g/cm³": 5.24}, "charge": "−1", "hydrogen_is": "a hydroxyl", "atoms_within_4_Å_of_the_defect_or_described_below,_by_their_numbers_in_this_cell,_xyz_in_Å": "H 168: 0.00 0.00 0.00; O 77: 0.78 -0.09 -0.57; O 102: -1.72 -0.81 -0.43; In 9: -0.52 -1.02 -2.12; In 4: 2.26 -0.84 0.76; O 142: -1.58 1.74 1.01; Zn 59: 0.59 1.97 1.57; O 117: 1.26 0.34 2.28; Zn 54: -2.57 1.05 -0.52; Ga 36: -2.08 -2.24 0.72; Zn 67: -2.32 0.57 2.39; O 124: 1.76 3.10 0.41; O 89: 1.80 -2.82 1.41; O 82: 2.91 -1.51 -1.58; O 104: 0.82 -0.46 -3.62; O 165: 3.66 1.17 0.01; O 101: -2.28 -0.30 -3.13; O 119: -0.38 -3.05 -2.49; O 154: -3.09 -1.43 2.06; In 19: -0.07 -3.88 1.48", "about_this_form": ["Its H is bonded as at charge +1, and metals nearby trap the two further electrons. Except in Ga-rich films with no In, such forms nearly always lie over their site's form at +1 in HSE06, even with the Fermi level at the conduction edge.", "The film doesn't go back once this defect is undone, so its changes include a lasting rearrangement."], "atoms": [{"line": "O 1s of atom 77", "is": "a hydroxyl's O", "neighbours_(and_how_many_O_each_metal_has)": "In at 2.12 Å (6 O), In at 2.22 Å (5 O); H at 0.974 Å", "from_the_defect_Å": 0.97, "in_the_perfect_film": "Ga at 1.87 Å (4 O), Zn at 2.03 Å (4 O), In at 2.04 Å (4 O)", "moved_from_there_Å": 2.28, "initial-state_shift_in_r²SCAN_eV": 0.02, "of_which_the_change_from_the_perfect_film_eV": 0.19, "shift_with_the_hole_eV": {"r²SCAN": 0.61, "LAK": 0.74, "HSE06": 0.61}}, {"line": "In 3d of atom 19", "is": "a metal with a share of the trapped electrons", "neighbours": "O at 2.16, 2.19, 2.29 and 2.33 Å; nearest metal Ga at 2.70 Å", "from_the_defect_Å": 4.15, "in_the_perfect_film": "O at 2.02, 2.12, 2.13, 2.16 and 2.19 Å; nearest metal In at 3.11 Å", "moved_from_there_Å": 0.38, "s_electrons_gained_in_r²SCAN": 0.12, "initial-state_shift_in_r²SCAN_eV": 0.03, "of_which_the_change_from_the_perfect_film_eV": 0.14, "shift_with_the_hole_eV": {"r²SCAN": -0.44, "LAK": -0.42, "HSE06": -0.5}}, {"line": "Ga 2p of atom 36", "is": "a metal with a share of the trapped electrons", "neighbours": "O at 1.86, 1.88 and 1.88 Å; nearest metal In at 2.70 Å", "from_the_defect_Å": 3.15, "in_the_perfect_film": "O at 1.82, 1.84, 1.84 and 1.87 Å; nearest metal Zn at 3.02 Å", "moved_from_there_Å": 0.44, "s_electrons_gained_in_r²SCAN": 0.07, "initial-state_shift_in_r²SCAN_eV": -0.19, "of_which_the_change_from_the_perfect_film_eV": 0.02, "shift_with_the_hole_eV": {"r²SCAN": -0.73, "LAK": -0.77, "HSE06": -0.77}}], "other_atoms_within_4_Å": {"columns": "the atom (and its neighbours), its distance from the defect in Å, its initial-state shift in r²SCAN, and the change in that from the perfect film, in eV", "rows": ["O 102 (InGaZn) 1.95 -0.67 -0.43", "In 9 (5 O, was 4 O) 2.41 -0.29 -0.47", "In 4 (6 O, was 5 O) 2.53 -0.13 -0.20", "O 142 (InZn3) 2.56 0.01 0.11", "Zn 59 (4 O) 2.58 -0.31 -0.19", "O 117 (InZn2) 2.63 -0.54 -0.31", "Zn 54 (4 O) 2.82 0.05 0.11", "Zn 67 (4 O) 3.38 -0.06 -0.06", "O 124 (In2Zn) 3.59 -0.58 -0.17", "O 89 (In3) 3.63 -0.56 -0.18", "O 82 (InGa2) 3.64 -0.22 -0.69", "O 104 (In2Ga) 3.74 0.11 -0.35", "O 165 (In2Ga2, was InGa2) 3.84 -0.05 0.04", "O 101 (InGaZn) 3.89 -0.19 -0.36", "O 119 (In2Zn) 3.95 -0.14 -0.35", "O 154 (Ga2Zn2) 3.98 -0.22 0.15"]}, "initial-state_shifts_in_r²SCAN_of_the_cell's_95_O_other_than_a_hydroxyl's": {"mean_change_from_the_perfect_film_of_the_11_within_4_Å_eV": -0.23, "greatest_eV": {"here": 0.74, "at_the_same_sites_in_the_perfect_film": 0.76}, "number_over_+0.8_eV": {"here": 0, "at_the_same_sites_in_the_perfect_film": 0}}, "rough_addition_to_the_shifts_beside_the_defect_if_it_were_alone,_with_no_background_or_free_carriers,_as_a_point_charge_in_the_film's_calculated_static_permittivity_eV": -0.26, "mean_seconds_for_one_hole_on_16_vCPUs,_with_the_last_two_starting_from_r²SCAN's_orbitals": {"the start in PBEsol": 310, "r²SCAN": 469, "LAK": 563, "HSE06": 2814}, "run_times": ["r²SCAN ground state, with core levels and field gradients, in VASP, 2 runs (168 to 169 atoms): 573 to 977 s each on 16 vCPUs (AMD EPYC, Intel Xeon).", "single points with a core hole in r²SCAN, then LAK, then HSE06, in VASP, 3 runs (169 atoms): 3,198 to 5,579 s each on 16 vCPUs (AMD EPYC, Intel Xeon).", "LAK ground state, with core levels and field gradients, in VASP (169 atoms): 838 s on 16 vCPUs (AMD EPYC).", "HSE06 ground state, with core levels and field gradients, in VASP (169 atoms): 2,229 s on 16 vCPUs (AMD EPYC)."]}